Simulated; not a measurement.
{"formula": "Cu3Zn3Ga", "space_group": "Cmmm", "property": "plasma frequency and Fermi velocity", "method": {"name": "r²SCAN", "program": "The DFT code and BoltzTraP2 26.3.1", "known_error": "In our tests on 28 metals, its plasma frequencies missed the measured ones by 13% in the median and were mostly too high, most of all in the magnets Fe and FeSn, at 1.7 and 2.6 times the measured."}, "notes": ["BoltzTraP2 interpolated the bands from 9136 irreducible k-points. The sums over the Fermi surface are at 300 K, without spin–orbit coupling. The plasma frequency is Drude's, unscreened. All electrons are taken to have one mean free path λ, which isn't calculated. Correlations that make electrons heavier are left out."], "values": {"plasma_frequency_eV": 7.61, "rms_fermi_velocity_1e5_m_per_s": 10.8, "resistivity_times_mean_free_path_1e-16_ohm_m2": 9.6, "lowest_plasma_frequency_eV": 7.45, "highest_plasma_frequency_eV": 7.85, "resistivity_times_mean_free_path_along_best_axis_1e-16_ohm_m2": 9.1, "resistivity_times_mean_free_path_along_worst_axis_1e-16_ohm_m2": 9.98}, "structure": {"cell": {"a": 8.294, "b": 8.322, "c": 5.494}, "sites": [["Cu", "4k", 0, 0, 0.256], ["Cu", "8m", 0.25, 0.25, 0.2496], ["Zn", "4g", 0.2651, 0, 0], ["Zn", "4h", 0.2726, 0, 0.5], ["Zn", "4i", 0, 0.2655, 0], ["Ga", "4j", 0, 0.269, 0.5]], "relaxed_in": "r²SCAN", "starting_structure": "a calculated one from the Alexandria database"}, "ground_state": {"method": "r²SCAN", "program": "dft", "energy_above_hull_meV_per_atom": 57, "magnetic_order": "none"}, "notes_on_the_results": {"notes": ["The plasma frequency is 7.85 eV along c, 7.51 along b and 7.45 along a, with a root mean square of 7.61. On their own k-mesh, these sums have 0.26 states per eV and atom at the Fermi level.", "The resistivity times λ is 9.10 × 10⁻¹⁶ Ω m² along c, 9.78 along b and 9.98 along a, with a harmonic mean of 9.60."]}, "run_times": {"this_property": ["r²SCAN single point with band energies, 24 runs (14 atoms, 250 k-points): from 10 s (bands at 185 k-points) to 88 s (bands at 914 k-points) on 16 vCPUs, summing to 17 min.", "BoltzTraP2, band interpolation and Boltzmann transport, 4 runs (14 atoms, 7 bands): from 15 s (185 irreducible k-points) to 26 s (1,197 irreducible k-points) on 4 vCPUs (AMD EPYC), summing to 85 s.", "BoltzTraP2, band interpolation and Boltzmann transport, 2 runs (14 atoms, 7 bands): 42 s (3,276 irreducible k-points) and 4.7 min (9,136 irreducible k-points) on 32 vCPUs.", "Together these used 7.5 vCPU-hours."]}}